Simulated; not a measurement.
{"step": "CH3CHCH* → CH2CHCH* + H*", "face": "tetragonal MoSi₂(112)", "about": "Part of a network of reactions for the thermal atomic layer deposition of MoSi2 on itself. The slab was cut from the crystal at rev-vdW-DF2's lattice (a = 3.215, c = 7.867 Å), and is 8.3 Å thick, with its lowest 57% of atoms held and Si outermost. In rev-vdW-DF2 it had the lowest surface energy of 19 endings of 9 low-index faces that aren't polar, each in its smallest cell, at chemical potentials midway between those of the film's equilibria with its two neighbouring solids. In rev-vdW-DF2's tests of this slab with Cl, CO and an adatom, a finer k-mesh than the energies' moved an energy of adsorption by up to 0.02 eV (1.8%), a wider cell (where the site was the same) by 0.03 eV (2.3%), and more held layers by 0.09 eV (7.4%), where the percentages are of those energies' mean size. Its outer atoms shift off their symmetric places, in patterns that lie within 0.02 eV a cell of one another. The film is taken to be this form of the crystal, though it may grow in another, or be amorphous.", "method": "Plane-wave PAW DFT in our DFT code. rev-vdW-DF2 made the structures and vibrations, from starts that learned potentials proposed, and r²SCAN+rVV10, optB88-vdW and RPBE are single points on those structures. optB88-vdW is close kin to rev-vdW-DF2, so their agreement shows little, and RPBE has no dispersion, so it binds large fragments too weakly. A star marks what is adsorbed. Each fragment is alone in its cell on a clean face, where a film that grows is crowded and rough. Energies are electronic, with no zero-point energy unless they say so. The slab is Mo24Si60, with its lowest 48 atoms held, in a cell of 1.24 nm² by 25 Å, with a dipole correction. Its k-mesh is 2×2 shifted for structures and 3×3 for energies, which are extrapolated from a Gaussian smearing of 0.2 eV. Each energy had a search for lower electronic states. rev-vdW-DF2's also tested for a magnet, and the other methods have spin only where it found one. Wavenumbers are with the slab held still, so by the reduced mass the stretch of a bond to one of its atoms is too low, by up to about half where that atom is much the lighter. Reactants and products are each at their lowest found, and apart, from runs that aren't among those timed here. Atoms count as bonded within 1.22 times the sum of their covalent radii plus 0.1 Å, and hollows of different stacking aren't told apart.", "search": "The learned potential PET-MAD began 18 scans and 40 guesses with the bonds half made, and refined the lowest, which it also tried at 24 other places. Another learned potential climbed from 32 copies of the lowest tops. DFT tried 4 of the lowest paths, and a lower one may exist. Moves between sites and conformers are taken to be faster than the step. One calculator jumped between all these structures, which is the likely cause of any warning on its trajectory's energy.", "known_errors": ["Against 15 barriers of small molecules on Ru, Rh, Ir and NiAl, derived from measurements (three are those of functionals that match molecular beams, one of them RPBE), the mean absolute error was 0.41 eV (46% of the mean size) in rev-vdW-DF2, 0.50 (55%) in r²SCAN+rVV10, 0.35 (39%) in optB88-vdW and 0.16 (18%) in RPBE. On average rev-vdW-DF2 put the 7 from the gas 0.56 eV (77%) too low, the 5 splittings on the surface 0.29 eV (31%) too low and the 3 recombinations 0.28 eV (22%) too high. In rev-vdW-DF2, 29 differences between them of over 0.2 eV (0.87 on average) were 58% off, and 86% had the right sign. So rev-vdW-DF2 missed our pass mark (0.2 eV and 25%, with differences under 50% off and 85% right in sign). RPBE met it. Trends between faces are barely tested. No measured case had a halogen, a precursor or a large ligand, or was on Mo or a silicide.", "A random 162 steps were searched again on PET-MAD alone, about three times as hard and from another seed. In rev-vdW-DF2 its top was over 0.1 eV lower (about 14% of a typical barrier) in 24, and that much higher in 11. Only 10 of the lower ones were converged saddles that lead to the products, and those were at most 0.5 eV lower.", "As a test of the program alone, VASP made r²SCAN+rVV10 single points on the same structures for 1099 steps of smaller fragments without spin. Its barriers differed from our DFT code's by a mean 0.004 eV (0.6% of their mean size), and by at most 0.03."], "outcome": "The top is a saddle that was converged on DFT's forces, with a negative curvature along its mode. DFT relaxations from its two sides gave the structures before and after it. Those could stop at 0.05 eV/Å, so either may be a shelf and no true minimum.", "top_above_the_reactants_eV": {"rev-vdW-DF2": 0.67, "r²SCAN+rVV10": 0.67, "optB88-vdW": 0.73, "RPBE": 1.02, "range": "0.35 eV, 45% of their mean size (0.06 eV without RPBE)"}, "reaction_energy_eV": {"rev-vdW-DF2": -0.37, "r²SCAN+rVV10": -0.49, "optB88-vdW": -0.28, "RPBE": 0.08, "range": "0.57 eV, 187% of their mean size (0.21 eV without RPBE)", "signs": "differ, but only by RPBE's"}, "rates": {"about": "By transition-state theory, at kT/h over the highest in free energy of the top and the two sides, with no tunnelling, diffusion or count of equivalent paths. Where two fragments meet, a constant is per site, and is to be multiplied by both coverages. The adsorbate's atoms vibrate harmonically on a rigid slab, with imaginary modes and those under 50 cm⁻¹ raised to that, which understates the entropy of what is loosely bound.", "°C": [200, 300, 400], "forward": {"rev-vdW-DF2_zero_point_change_to_the_top_eV": -0.15, "rev-vdW-DF2_prefactor_over_the_top_at_300_°C_per_s": "3.7e+11", "log10_rate_constant_per_s": {"rev-vdW-DF2": [6.0, 7.0, 7.7], "r²SCAN+rVV10": [6.1, 7.0, 7.7], "optB88-vdW": [5.4, 6.5, 7.3], "RPBE": [2.3, 3.9, 5.1], "range": [3.8, 3.1, 2.6], "range_without_RPBE": [0.7, 0.5, 0.4]}}, "backward": {"rev-vdW-DF2_zero_point_change_to_the_top_eV": -0.06, "rev-vdW-DF2_prefactor_over_the_top_at_300_°C_per_s": "2.7e+13", "log10_rate_constant_per_s": {"rev-vdW-DF2": [3.0, 4.9, 6.2], "r²SCAN+rVV10": [1.7, 3.8, 5.3], "optB88-vdW": [3.3, 5.1, 6.4], "RPBE": [4.0, 5.7, 6.9], "range": [2.3, 1.9, 1.6], "range_without_RPBE": [1.6, 1.3, 1.1]}}}, "in_rev-vdW-DF2": {"apart": {"CH3CHCH*": "C to 1 Si", "CH2CHCH*": "C to 1 Mo and 1 Si; C to 1 Mo; C to 1 Si", "H*": "H to 1 Si"}, "along_the_path": {"before": {"eV_against_the_top_on_the_structures_mesh": -0.56, "parting_C5–H8_Å": 1.1, "bonded": "C to 1 Si"}, "top": {"eV_against_the_top_on_the_structures_mesh": 0.0, "parting_C5–H8_Å": 1.58, "bonded": "C to 1 Mo and 1 Si; H to 1 Si"}, "after": {"eV_against_the_top_on_the_structures_mesh": -0.26, "parting_C5–H8_Å": 2.71, "bonded": "C to 1 Mo and 1 Si; H to 1 Si"}}, "at_the_top": {"bonds_to_the_slab_Å": {"C1–Si(s)": [1.82], "C1–Mo(s)": [2.63], "H8–Si(s)": [1.66]}, "own_bonds_Å": {"C1–H2": 1.1, "C1–C3": 1.42, "C3–H4": 1.1, "C3–C5": 1.39, "C5–H6": 1.09, "C5–H7": 1.09}, "bader_charge_e": -1.18, "bader_charges_e": {"C1": -0.91, "H2": 0.04, "C3": -0.01, "H4": 0.02, "C5": -0.07, "H6": 0.03, "H7": 0.03, "H8": -0.31}, "work_function_eV": {"clean": 4.58, "with_it": 4.41}, "d_band_centre_of_the_bonded_atoms_when_clean_eV": -0.28, "largest_move_of_a_slab_atom_Å": 0.18, "wavenumbers_cm-1": "767i 72 187 226 310 320 400 583 673 759 844 918 962 1011 1155 1196 1209 1293 1411 1520 3009 3021 3025 3114", "structure_Å": "C1 0.00 0.00 1.27; H2 -0.68 0.81 1.56; C3 1.19 -0.13 2.03; H4 1.80 -1.03 1.88; C5 1.71 0.89 2.82; H6 1.05 1.70 3.14; H7 2.58 0.71 3.45; H8 2.37 1.82 1.73; Mo(s) 0.78 0.71 -1.13; Si(s) -0.61 -1.18 0.03; Si(s) 2.58 2.23 0.14"}}, "run_times": ["a search for a fragment's poses with the learned potential PET-MAD (92 atoms): 586 s on 16 vCPUs (AMD EPYC).", "a search for a step's saddles with the learned potential PET-MAD (92 atoms): 739 s on 16 vCPUs (AMD EPYC).", "rev-vdW-DF2 search for a saddle and its ends in our DFT code, with the learned potential PET-MAD choosing the steps, 2 runs (92 atoms): 551 to 1,101 s each on 16 vCPUs (AMD EPYC).", "rev-vdW-DF2 relaxation of a slab in our DFT code (84 atoms): 23 s on 16 vCPUs (AMD EPYC).", "rev-vdW-DF2 single point on a slab in our DFT code, with a search for lower electronic states, 3 runs (84 to 92 atoms): 16 to 365 s each on 16 vCPUs (AMD EPYC).", "r²SCAN+rVV10 single point on a slab in our DFT code, with a search for lower electronic states, 2 runs (84 to 92 atoms): 92 to 155 s each on 16 vCPUs (AMD EPYC).", "optB88-vdW single point on a slab in our DFT code, with a search for lower electronic states, 2 runs (84 to 92 atoms): 29 to 69 s each on 16 vCPUs (AMD EPYC).", "RPBE single point on a slab in our DFT code, with a search for lower electronic states, 2 runs (84 to 92 atoms): 41 to 72 s each on 16 vCPUs (AMD EPYC).", "searches for saddles and their ends with a learned potential, and not DFT (92 atoms): 22 s on one shared H100.", "rev-vdW-DF2 force constants of an adsorbate by finite differences in our DFT code, 2 runs (92 atoms): 334 to 355 s each on 16 vCPUs (AMD EPYC)."]}